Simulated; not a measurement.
{"formula": "TaO(PO4)", "space_group": "Pnma", "property": "a calculation that gave no result", "of": {"calculation": "band gap's change with temperature"}, "method": {"name": "the non-adiabatic theory of Allen, Heine and Cardona, with r²SCAN's electrons and harmonic phonons from displaced atoms in a supercell", "program": "VASP 6.6.1, and our DFT code for the ground state and the response to a field"}, "notes": ["The remaining notes are on the crystal's structure and ground state.", "In a wide-gap oxide of Ti, V, Nb, Ta, Mo or W, the gap in r²SCAN is typically 0 to 15% below the measured edge of absorption, by our tests."], "structure": {"cell": {"a": 11.329, "b": 5.366, "c": 6.721}, "sites": [["Ta", "4c", 0.0625, 0.25, 0.1684], ["P", "4c", 0.346, 0.25, 0.9724], ["O", "4a", 0, 0, 0], ["O", "4c", 0.215, 0.25, 0.0295], ["O", "4c", 0.4186, 0.25, 0.1647], ["O", "8d", 0.1278, 0.5155, 0.3533]], "relaxed_in": "r²SCAN", "starting_structure": "a calculated one from the Materials Project"}, "ground_state": {"method": "r²SCAN", "program": "our DFT code", "energy_above_hull_meV_per_atom": 0, "magnetic_order": "none"}, "notes_on_the_results": {"notes": ["In r²SCAN it has an imaginary phonon, of 5i meV, at Γ, so there are no harmonic vibrations to average over. So soft a mode depends on the functional and the meshes, and needn't mean that the crystal distorts.", "The remaining notes are on the crystal's structure and ground state.", "The crystal's relaxation began in space group P2_1/m with 28 atoms in the primitive cell, and ended within 0.03 Å of the higher symmetry of space group Pnma."]}, "run_times": {"this_calculation": ["Our DFT code, r²SCAN single point (28 atoms, 24 k-points): 14 s on 4 vCPUs (AMD EPYC).", "Our DFT code, r²SCAN DFPT permittivity and Born charges with their ground state (28 atoms, 24 k-points, 192-point k-mesh for the field's response in a reduced basis): 5.1 min on 16 vCPUs (AMD EPYC).", "The learned potential PET-OMAD, relaxation, and quasi-harmonic phonons in supercells (28-atom unit cell): 9.0 min on 4 vCPUs (AMD EPYC).", "The learned potential PET-MAD, relaxation, and quasi-harmonic phonons in supercells (28-atom unit cell): 11 min on 4 vCPUs (AMD EPYC)."]}}